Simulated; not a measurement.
{"formula": "BaSr4Au2O8", "space_group": "I4/mmm", "property": "point defect", "of": {"defect": "N on O's site"}, "method": {"name": "HSE06 supercell at one k-point, with the atoms held where r²SCAN left them after a search in PBEsol, and corrected for its size", "program": "VASP 6.6.1, with our DFT code for the band gap and the permittivities, and pydefect 0.10.1 for the correction"}, "notes": ["Charges from +1 to −1 were calculated, in a supercell of 60 atoms whose images lie 10.7 Å apart. There, at one mean-value k-point, away from Γ, VASP relaxed nine defect structures with PBEsol, and then, with r²SCAN, the best at each charge that the defect held. A relaxation stops, often at its first step in the second functional, once it is predicted to gain under 4 meV more in the first or 8 meV in the second, and that gain is counted. One that runs out of steps may have up to 50 meV left. The size correction (after Kumagai and Oba) uses a static permittivity of 12.4 to 13.4 by axis.", "Each charge's spin was chosen at a k-point that splits degenerate levels, and in PBEsol unless another came close there, so a higher one may be the true one. Only the nearest neighbours are listed, so longer bonds may be left out.", "The remaining notes are on the crystal's structure and ground state.", "In our tests on compounds of Rh, Ir, Pd, Pt or Au with oxygen or a halogen, the gap in r²SCAN was typically 30 to 50% narrower than HSE06's, which may itself be too wide."], "caution": "Some of these results are doubtful; see the notes after them.", "values": {"host_band_gap_eV": 3.02, "stable_charges": [1, 0, -1], "transition_levels": [{"charges": "+1/0", "above_valence_band_eV": 1.06, "below_conduction_band_eV": 1.96}, {"charges": "0/-1", "above_valence_band_eV": 2.2, "below_conduction_band_eV": 0.82}]}, "structure": {"cell": {"a": 8.434, "c": 6.584}, "sites": [["Ba", "2a", 0, 0, 0], ["Sr", "8h", 0.2784, 0.2784, 0], ["Au", "4d", 0, 0.5, 0.25], ["O", "16n", 0, 0.2603, 0.2432]], "relaxed_in": "r²SCAN", "starting_structure": "a calculated one, made by putting other elements into a structure from the Materials Project or the Crystallography Open Database and relaxing it with the learned potential PET-OMat"}, "ground_state": {"method": "r²SCAN", "program": "our DFT code", "energy_above_hull_meV_per_atom": 0, "magnetic_order": "none"}, "notes_on_the_results": {"notes": ["VASP then ran HSE06 on three of the defect's structures and on the perfect cell, with the atoms held. Those are the states that were stable in r²SCAN or might become so, and the hybrid hasn't tested any other charge. The valence-band top is the perfect cell's highest level, moved by r²SCAN's step from its k-point to the true top, and the gap of 3.0 eV is HSE06's by our DFT code. These values leave out spin–orbit coupling, which narrows the ground state's gap by 0.04 eV.", "As the Fermi level rises through the gap, the defect's charge goes from +1 to 0, then −1. (+1/0) lies 1.06 eV above the valence-band top and 1.96 eV below the conduction-band bottom. (0/−1) lies 2.20 eV above the valence-band top and 0.82 eV below the conduction-band bottom.", "Counting from the valence-band top, the study from r²SCAN's energies, in the same gap, has (+1/0) at 1.20 eV; (0/−1) at 2.25 eV.", "At a charge of −1, it has 1 Au at 2.02 Å, 4 Sr at 2.55 to 2.77 Å and 1 Ba at 2.59 Å, where O had 1 Au at 2.02 Å, 4 Sr at 2.54 to 2.85 Å and 1 Ba at 2.72 Å. At a charge of 0, with one unpaired electron and 79% of the atoms' spin on one N, it has 1 Au at 1.97 Å, 4 Sr at 2.64 to 2.82 Å and 1 Ba at 2.74 Å, where O had 1 Au at 2.02 Å, 4 Sr at 2.54 to 2.85 Å and 1 Ba at 2.72 Å. At a charge of +1, with two unpaired electrons and 73% of the atoms' spin on one N, it has 1 Au at 1.91 Å, 4 Sr at 2.74 to 2.92 Å and 1 Ba at 2.90 Å, where O had 1 Au at 2.02 Å, 4 Sr at 2.54 to 2.85 Å and 1 Ba at 2.72 Å.", "HSE06 often makes so wide a gap too narrow, by a few tenths of an eV or, in the widest, by over 2 eV, so levels may lie further from one edge or both than is given, and one just inside the true gap may be missed."], "on_the_method": {"known_error": "Only two deep acceptors' levels were checked, which were 0.06 and 0.13 eV deeper than measured."}}, "run_times": {"this_property": ["Our DFT code, r²SCAN single point (15 atoms, 45 k-points): 9 s on 4 vCPUs (Intel Xeon).", "Our DFT code, HSE06 single point with band energies (15 atoms, 45 k-points, bands at 1 k-point): 44 s on 16 vCPUs (AMD EPYC).", "Our DFT code, r²SCAN single point with band energies (15 atoms, 5×5×5 k-mesh, bands at 4 k-points): 12 s on 4 vCPUs (Intel Xeon).", "Our DFT code, r²SCAN DFPT Γ-point phonons, permittivity and Born charges with their ground state (15 atoms, 4×4×4 k-mesh, further k-points of its own for the field's response): 43 s on 16 vCPUs (AMD EPYC).", "pydefect, finite-size charge corrections, 11 runs: 2 to 3 s each on 4 vCPUs (AMD EPYC), summing to 29 s.", "Its runs, timed or not, include those on the perfect crystal, and the semilocal search for the defect's structures."]}}